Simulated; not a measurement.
{"formula": "SnS", "space_group": "Cmc2_1", "property": "relaxed structure and formation energy", "method": {"name": "r²SCAN+rVV10", "program": "our DFT code", "known_error": "On layered crystals in our tests, it missed measured formation enthalpies by 0.08 eV per atom and volumes by 1.9% on average. Its competing phases and elements may have used any of our builds. Put on one zero, their energies agreed within 0.13 meV per atom in nine of ten, but about one magnetic run in fifty ended in another state."}, "notes": ["A learned potential took the relaxation's first steps, and DFT finished it. No distortion of lower symmetry was looked for, except any that an order of spins or orbitals brings, so the crystal may be unstable against one.", "The values with spin–orbit coupling rest on a further run, with no atom moved. All the others leave it out. In our tests on six compounds, our DFT code and VASP differed by 0.01 eV per atom on average in the coupling's effect on the formation energy.", "The hull is built from a list of measured and predicted phases of these elements, in the same method. Most of those were relaxed by a learned potential and then loosely by DFT, which in a few left the potential's cell as it was.", "The formation energy is relative to grey Sn and orthorhombic S₈.", "A real form can lie above another if it is made at high pressure or temperature. DFT can also misrank two forms, as r²SCAN puts rutile above anatase, and hcp Co above bcc."], "caution": "Some of these results are doubtful; see the notes after them.", "values": {"formation_energy_eV_per_atom": -0.515, "energy_above_hull_meV_per_atom": 7, "cohesive_energy_eV_per_atom": 3.79, "band_gap_eV": 1.09, "gap_is_direct": false, "least_direct_gap_eV": 1.36, "density_g_per_cm3": 5.07, "volume_Å3_per_atom": 24.68, "magnetic_order": "none", "formation_energy_with_spin_orbit_eV_per_atom": -0.505, "band_gap_with_spin_orbit_eV": 1.08, "least_direct_gap_with_spin_orbit_eV": 1.31, "dimensions_of_bonding": 2, "is_polar": true, "nearest_neighbours_Å": {"Sn–S": 2.61}, "neighbours": {"Sn": "5 S (1 at 2.61, 2 at 2.66 and 2 at 3.30 Å) [SnS₃ trigonal pyramid; 2 more S at 3.77 Å]", "S": "5 Sn (1 at 2.61, 2 at 2.66 and 2 at 3.30 Å)"}, "shortest_distances_of_other_pairs_Å": {"Sn–Sn": 3.52}, "lowest_mixture_of_other_formulas": [{"formula": "Sn2S3", "space_group": "Pnma", "share_of_atoms": 0.833, "formation_energy_eV_per_atom": -0.523, "structure_is_from": "the Materials Project"}, {"formula": "Sn", "share_of_atoms": 0.167}], "energy_above_that_mixture_meV_per_atom": -80}, "measured": ["Measured at 905 K, in space group Cmcm: a = 4.148 Å, b = 11.480 Å and c = 4.177 Å (Zeitschrift für Kristallographie 156, 143, 1981; COD 9008295). That crystal was hot, and may have another form when cold. The relaxed one has no thermal expansion. The relaxed volume is 0.7% smaller. The relaxed crystal is less symmetric than the measured one: its cell's shape differs by strains of up to 4.0%, and its atoms are displaced by up to 0.22 Å.", "Measured on SnS (phase not stated): band gap 1.1 eV (indirect, bulk).", "Measured on SnS (Pnma): band gap 1.07 eV.", "Measured on SnS (orthorhombic, Pnma): band gap 1.07 eV (ceramic).", "Measured on SnS (Pnma): cohesive energy 682 kJ/mol (heats of formation).", "Measured on SnS (herzenbergite, GeS type, Pnma): density 5.197 g/cm³ (298 K, X-ray diffraction).", "Measured on SnS (Pnma): density 5.08 g/cm³ (288 to 298 K).", "Measured on SnS (orthorhombic, Pnma): density 5.22 g/cm³ (298 K).", "Measured on SnS (Pnma): formation enthalpy -100 kJ/mol (298 K).", "Measured on SnS (herzenbergite, Pnma): formation enthalpy -24 kcal/mol.", "Measured on SnS (Pnma): formation enthalpy -100 kJ/mol, or -0.52 eV per atom.", "Measured on SnS (orthorhombic puckered-layer (Pmcn), Pnma): smallest direct gap 1.28 eV (300 K, polarized reflection/transmission).", "Measured on SnS (alpha-SnS, orthorhombic Pnma): smallest direct gap 1.3 eV (single crystal, 300 K, spectroscopic ellipsometry).", "Measured on SnS (orthorhombic, Pnma): smallest direct gap 1.3 eV (approximate).", "Measured on SnS (Pnma): volume 24.19 Å³/atom (diffraction).", "Measured on SnS (Pnma): volume 24.54 Å³/atom (diffraction)."], "structure": {"cell": {"a": 3.977, "b": 11.472, "c": 4.328}, "sites": [["Sn", "4a", 0, 0.1212, 0], ["S", "4a", 0, 0.3451, 0.103]], "relaxed_in": "r²SCAN+rVV10", "before_relaxation": {"source": "a calculated one from the Alexandria database", "space_group": "Cmc2_1", "cell": {"a": 4.055, "b": 11.648, "c": 4.302}, "sites": [["Sn", "4a", 0, 0.1245, 0], ["S", "4a", 0, 0.3476, 0.0873]]}}, "notes_on_the_results": {"notes": ["Through its 5 S, Sn shares edges with 8 Sn, and corners with 4 Sn (Sn–S–Sn 161°).", "The strongest bonds, judged by their lengths, form layers, and the shortest contact between those is Sn–Sn at 3.52 Å.", "The crystal lies 7 meV per atom above another structure of this formula, a measured one (COD 8104281) in space group Pnma. That structure has a formation energy of −0.522 eV per atom and 24.6 Å³ per atom, and is listed with 8 atoms in its primitive cell. On its own mesh of k-points, that structure's gap is 1.1 eV in r²SCAN+rVV10.", "No moments survive from a start with parallel spins.", "The band gap is indirect, from a point near k = (0, 1, 0.3) to the zone-boundary point k = (0, 1, 0). The least direct gap lies at a point near k = (0, 1, 0.3). Here k is in the reciprocal axes of the conventional cell.", "At its size, the gap in r²SCAN+rVV10 is typically 20 to 40% too narrow, by our tests, and can be under half the real one."]}, "run_times": {"relaxation_and_ground_state": ["The learned potential PET-MAD, first guess at the structure, which DFT may not use (4 atoms): 10 s on 4 vCPUs (AMD EPYC).", "Our DFT code, r²SCAN+rVV10 single point, 2 runs (4 atoms): 6 s (75 k-points) and 9 s (100 k-points, spin-polarised) on 4 vCPUs (AMD EPYC).", "Our DFT code, r²SCAN+rVV10 relaxation, 2 runs (4 atoms): 11 s (100 k-points, 8 steps) and 20 s (420 k-points, 7 steps) on 4 vCPUs (AMD EPYC).", "Our DFT code, r²SCAN+rVV10 single point with band energies, 4 runs (4 atoms, 120 k-points): from 6 s (bands at 5 k-points) to 12 s (bands at 120 k-points) on 4 vCPUs (AMD EPYC), summing to 34 s.", "Our DFT code, r²SCAN+rVV10+SOC single point with band energies (4 atoms, 75 k-points, bands at 13 k-points): 12 s on 4 vCPUs (AMD EPYC).", "Together these used 6.8 vCPU-minutes."]}}